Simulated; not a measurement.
{"formula": "KLaPuCl6", "space_group": "P-31c", "property": "magnetic ground state among collinear orders", "method": {"name": "r²SCAN+rVV10", "program": "dft", "known_error": "On compounds of Ce, Yb and the actinides in our tests, it told rightly whether a magnet has a net moment or is an antiferromagnet in 29 of 41, and gave moments to 30 of 43 that have no magnetic order."}, "notes": ["The moments are spins alone, and a site's is that within a sphere whose radius is about 0.4 of its atom's shortest bond.", "The values with spin–orbit coupling rest on a further run, with no atom moved and the spins started along c. All the others leave it out. A small change in an actinide's spin doesn't show that the coupling matters little.", "A partly filled 5f shell has several states in r²SCAN, and a calculation can end in one that is up to 0.1 eV per atom above the lowest, with another gap and another ranking of the magnetic orders.", "The moments on plutonium are the spins alone, without the orbital moment, which opposes the spin and is usually as large or larger. The real moments on plutonium, and their order, may be quite different, or they may vanish. With five 5f electrons plutonium's real moment is about 1 μB at most, and with six it is zero, so a larger spin here doesn't mean a larger real moment.", "r²SCAN puts the filled 5f levels of plutonium too high and the empty ones too low, so the real gap may be much wider than r²SCAN's, as it was by 1.5 to 2 eV in our tests of three dioxides.", "The ground state's two gaps alone don't show whether spin–orbit coupling has inverted the bands.", "With spin–orbit coupling a gap in r²SCAN+rVV10 is usually too narrow, unless the bands are inverted, so it needn't be nearer the real one than the gap without."], "caution": "Some of these results are doubtful; see the notes after them.", "structure": {"cell": {"a": 7.386, "c": 12.51}, "sites": [["K", "2b", 0, 0, 0], ["La", "2c", "1/3", "2/3", 0.25], ["Pu", "2d", "2/3", "1/3", 0.25], ["Cl", "12i", 0.0021, 0.3601, 0.1282]], "relaxed_in": "r²SCAN+rVV10", "starting_structure": "a calculated one from the Alexandria database"}, "values": {"magnetic_order": "ferromagnetic", "kind_of_order_is_decided_in_this_method": false, "net_moment_μB_per_formula_unit": 6.0, "magnetisation_T": 0.24, "site_moments_μB": {"La": 0.09, "Pu": 5.34}, "with_spin_orbit": {"sizes_of_spin_moments_μB": {"Pu": 5.15}, "net_spin_moment_μB_per_formula_unit": 5.85}, "without_it_on_the_same_k_points": {"sizes_of_spin_moments_μB": {"Pu": 5.34}, "net_spin_moment_μB_per_formula_unit": 6.0}, "list_of_orders": [{"order": "parallel spins", "energy_meV_per_magnetic_atom": 0}, {"order": "spins opposed in none of the Pu–Pu pairs at 7.39 Å and half at 7.57 Å", "energy_meV_per_magnetic_atom": 0.2}, {"order": "spins opposed in none of the Pu–Pu pairs at 7.39 Å and all at 7.57 Å", "energy_meV_per_magnetic_atom": 0.4}, {"order": "spins opposed in 2/3 of the Pu–Pu pairs at 7.39 Å and 1/3 at 7.57 Å", "energy_meV_per_magnetic_atom": 2.1}]}, "ground_state": {"method": "r²SCAN+rVV10", "program": "dft", "energy_above_hull_meV_per_atom": 103}, "notes_on_the_results": {"notes": ["By their coarse meshes of k-points, the list's energies can be several meV off.", "The magnetic order is undecided, since the lowest states are too close to rank with confidence. One of them has opposed spins and no net moment, and the values are for another.", "This is the lowest state found from 11 collinear starts. The list's distances and energies, per Pu, are from rougher runs with fewer k-points, on the structure relaxed from parallel spins. With the full k-points, and relaxed only where that promised a gain, the best other state lies 0.2 meV per Pu higher. The list leaves out further states, from +2.2 up."]}}